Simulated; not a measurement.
{"formula": "Ba3ThSe5S2", "space_group": "Imm2", "property": "point defect", "of": {"defect": "Se vacancy", "site": ["Se", "4d", 0, 0.4046, 0.6177]}, "method": {"name": "DD-RSH-CAM supercell at one k-point, with the atoms held where r²SCAN+rVV10 left them after a search in PBEsol, and corrected for its size", "program": "VASP 6.6.1, with our DFT code for the band gap and the permittivities, and pydefect 0.10.1 for the correction", "known_error": "Seven anion vacancies' levels were 0.2 eV from measured ones on average."}, "notes": ["Only the nearest neighbours are listed, so longer bonds may be left out.", "The remaining notes are on the crystal's structure and ground state.", "The gap in r²SCAN+rVV10 is typically 20 to 30% too narrow, by our tests."], "caution": "Some of these results are doubtful; see the notes after them.", "structure": {"cell": {"a": 5.818, "b": 12.45, "c": 9.342}, "sites": [["Ba", "2a", 0, 0, 0], ["Ba", "4d", 0, 0.2625, 0.2986], ["Th", "2b", 0, 0.5, 0.92], ["Se", "2a", 0, 0, 0.3603], ["Se", "4d", 0, 0.2652, 0.9537], ["Se", "4d", 0, 0.4046, 0.6177], ["S", "4c", 0.3196, 0, 0.7088]], "relaxed_in": "r²SCAN+rVV10", "starting_structure": "a calculated one, made by putting other elements into a structure from the Materials Project or the Crystallography Open Database and relaxing it with the learned potential PET-OMat"}, "values": {"host_band_gap_eV": 2.95, "stable_charges": null, "transition_levels": [{"charges": "0/-2", "above_valence_band_eV": null, "below_conduction_band_eV": null}]}, "ground_state": {"method": "r²SCAN+rVV10", "program": "our DFT code", "energy_above_hull_meV_per_atom": 33, "magnetic_order": "none"}, "notes_on_the_results": {"notes": ["Charges from +2 to −2 were calculated, in a supercell of 55 atoms whose images lie 11.7 Å apart. There, at one mean-value k-point, away from Γ, VASP relaxed eleven defect structures with PBEsol, and then, with r²SCAN+rVV10, the best at each charge that the defect held. A relaxation stops, often at its first step in the second functional, once it is predicted to gain under 4 meV more in the first or 8 meV in the second, and that gain is counted. One that runs out of steps may have up to 50 meV left. The size correction (after Kumagai and Oba) uses a static permittivity of 10.3 to 13.3 by axis. Of three sites it is on the one that is lowest at a charge of 0, by 0.00 and 1.86 eV in PBEsol. Its other charges were started only there, and on another site its levels may differ.", "VASP then ran DD-RSH-CAM on three of the defect's structures and on the perfect cell, with the atoms held. Those are the states that were stable in r²SCAN or might become so, and the hybrid hasn't tested any other charge. The valence-band top is the perfect cell's highest level, moved by r²SCAN's step from its k-point to the true top, and the gap of 3.0 eV is DD-RSH-CAM's by our DFT code. These values leave out spin–orbit coupling, which narrows the ground state's gap by 0.05 eV. DD-RSH-CAM's share of exact exchange falls from 100% at short range to 18% at long range, which is the inverse of the crystal's electronic permittivity, and is half way between at 0.4 Å. Where a band edge is made of f levels, DD-RSH-CAM's gap can be far too wide. In our tests of CeO₂ and ThO₂, whose f shells are empty, it is 5.0 and 7.3 eV, where HSE06 gives 3.6 and 6.1.", "The study in r²SCAN has these doubts. At a charge of −2, but for the move of the conduction-band bottom to HSE06's, electrons are bound hardly more deeply than in the perfect crystal, if at all, and may lie on the host. So that charge isn't counted. Whether a charge more negative than 0 is stable isn't known, since that turns on an energy that this method can't give. The hybrid ran only on its structures, so a level beside a charge of −2 isn't settled here either.", "As the Fermi level rises through the gap, the defect's charge seems to go from 0 to −2. (0/−2) isn't settled, and came out 1.94 eV above the valence-band top and 1.02 eV below the conduction-band bottom. It takes more than one electron at once (negative U), and there the charge −1 lies 0.16 eV higher. No positive state was found to be stable in the gap.", "Counting from the valence-band top, the study from r²SCAN+rVV10's energies, in HSE06's gap of 2.5 eV, has (0/−2) at 1.47 eV. That puts (0/−2) 1.01 eV below HSE06's conduction-band bottom. Not all of that study's levels are settled.", "At a charge of 0, its nearest Se (at first 2.37 Å away) moves about 0.6 Å inwards. At a charge of −2, one Se atom nearby moves 1.3 Å, to lie between two empty sites, and then has 1 Th at 2.91 Å and 2 Ba at 3.16 to 3.22 Å."]}, "run_times": {"this_property": ["Our DFT code, r²SCAN DFPT permittivity and Born charges with their ground state (11 atoms, 45 k-points, further k-points of its own for the field's response): 27 s on 16 vCPUs (AMD EPYC).", "Our DFT code, RPA@r²SCAN dielectric matrix at one q-point with its ground state (11 atoms, 3 k-points, 1,411 empty bands, 150 eV screening cutoff): 68 s on 16 vCPUs (Intel Xeon).", "Our DFT code, DD-RSH-CAM single point (11 atoms, 32 k-points): 2.1 min on 16 vCPUs (Intel Xeon).", "Our DFT code, DD-RSH-CAM's screened stand-in single point with band energies (11 atoms, 32 k-points, bands at 2 k-points): 3.1 min on 16 vCPUs (Intel Xeon).", "Our DFT code, r²SCAN single point, 2 runs (11 atoms): 14 s (32 k-points) and 29 s (135 k-points) on 4 vCPUs (Intel Xeon).", "Our DFT code, r²SCAN single point with band energies, 4 runs (11 atoms): from 14 s (32 k-points, bands at 17 k-points) to 38 s (32 k-points, bands at 57 k-points) on 4 vCPUs, summing to 93 s.", "Our DFT code, HSE06 single point with band energies (11 atoms, 32 k-points, bands at 2 k-points): 1.9 min on 16 vCPUs (Intel Xeon).", "Our DFT code, r²SCAN DFPT Γ-point phonons, permittivity and Born charges with their ground state (11 atoms, 45 k-points, further k-points of its own for the field's response): 35 s on 16 vCPUs (AMD EPYC).", "pydefect, finite-size charge corrections, 11 runs: 2 s each on 4 vCPUs, summing to 22 s.", "Its runs, timed or not, include those on the perfect crystal, and the semilocal search for the defect's structures."]}}